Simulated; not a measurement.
{"formula": "ScCo2Si3", "space_group": "C2/m", "property": "plasma frequency and Fermi velocity", "method": {"name": "r²SCAN", "program": "The DFT code and BoltzTraP2 26.3.1", "known_error": "In our tests on 28 metals, its plasma frequencies missed the measured ones by 13% in the median and were mostly too high, most of all in the magnets Fe and FeSn, at 1.7 and 2.6 times the measured."}, "notes": ["BoltzTraP2 interpolated the bands from 1828 irreducible k-points. The sums over the Fermi surface are at 300 K, without spin–orbit coupling. The plasma frequency is Drude's, unscreened. All electrons are taken to have one mean free path λ, which isn't calculated. Correlations that make electrons heavier are left out.", "The remaining notes are on the crystal's structure and ground state.", "r²SCAN puts the magnetic metals Cr, Fe and Co too low in energy beside many of their compounds, so one that has been made can seem unstable, most of all where that element is among its competing phases."], "values": {"plasma_frequency_eV": 2.77, "rms_fermi_velocity_1e5_m_per_s": 3.69, "resistivity_times_mean_free_path_1e-16_ohm_m2": 25.9, "lowest_plasma_frequency_eV": 1.54, "highest_plasma_frequency_eV": 4.17, "resistivity_times_mean_free_path_along_best_axis_1e-16_ohm_m2": 12.4, "resistivity_times_mean_free_path_along_worst_axis_1e-16_ohm_m2": 62.7}, "structure": {"cell": {"a": 14.921, "b": 3.654, "c": 8.958, "beta": 103.96}, "sites": [["Sc", "2a", 0, 0, 0], ["Sc", "4i", 0.1467, 0, 0.6987], ["Co", "4i", 0.2088, 0, 0.0855], ["Co", "4i", 0.3552, 0, 0.5579], ["Co", "4i", 0.4955, 0, 0.2369], ["Si", "2d", 0, 0.5, 0.5], ["Si", "4i", 0.053, 0, 0.3599], ["Si", "4i", 0.2262, 0, 0.3686], ["Si", "4i", 0.3581, 0, 0.0729], ["Si", "4i", 0.3595, 0, 0.8113]], "relaxed_in": "r²SCAN", "starting_structure": "a calculated one from the Alexandria database"}, "ground_state": {"method": "r²SCAN", "program": "dft", "energy_above_hull_meV_per_atom": 54, "magnetic_order": "none"}, "notes_on_the_results": {"notes": ["The plasma frequency is 4.17 eV along b, 1.78 at 13° from a and 1.54 at 13° from the normal to the ab plane, with a root mean square of 2.77. On their own k-mesh, these sums have 0.28 states per eV and atom at the Fermi level.", "The resistivity times λ is 12.4 × 10⁻¹⁶ Ω m² along b, 51.8 at 9° from a and 62.7 at 9° from the normal to the ab plane, with a harmonic mean of 25.9."]}, "run_times": {"this_property": ["r²SCAN single point with band energies, 8 runs (18 atoms, 240 k-points): from 22 s (bands at 112 k-points) to 2.1 min (bands at 914 k-points) on 16 vCPUs (Intel Xeon), summing to 8.1 min.", "BoltzTraP2, band interpolation and Boltzmann transport, 4 runs (18 atoms, 8 bands): from 4 s (112 irreducible k-points) to 18 s (1,828 irreducible k-points) on 4 vCPUs (AMD EPYC), summing to 31 s.", "Together these used 2.2 vCPU-hours."]}}